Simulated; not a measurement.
{"series": "Ions by the loss of X from PtCpX, in the gas", "what_changes": "the ligand X", "about": "These values are gathered from the members' own records, and the series may have further members that aren't given here. A pair of members is compared in the methods that have both. The methods disagree on it if two put it in opposite orders, each by more than any stated margin, and it's otherwise too close to tell if one is within that margin. Signs are counted likewise. A percentage is null where the mean size is within the margin. Agreement between methods doesn't show that they're right.", "quantities": [{"quantity": "the threshold at 0 K of dissociative attachment, with the electron on what is lost, in eV", "methods_and_checks": ["A threshold is the least energy that an electron has to bring for the parts at rest, with no barrier or resonance calculated, and a negative one means that the step gives out energy. Single points in PySCF, in a triple-zeta basis with diffuse functions (quadruple zeta for CCSD(T)), on ωB97X-D3(BJ) structures, with a shared spin–orbit shift and, unless the value is vertical, zero-point energy. A member may never have been made. Each ion has the lowest form that any start reached. Other isomers weren't searched for, and may lie lower. Thresholds of attachment aren't checked against measurements."], "members": [{"member": "e⁻ + PtCp2 → PtCp + Cp⁻ (X = Cp)", "ωB97M-V": 1.71, "PBE0-D3(BJ)": 1.64, "r²SCAN-D4": 1.57, "B2GP-PLYP-D3(BJ)": 1.89}, {"member": "e⁻ + PtCp(OH) → PtCp + OH⁻ (X = OH, hydroxo)", "ωB97M-V": 2.12, "PBE0-D3(BJ)": 2.11, "r²SCAN-D4": 2.17, "B2GP-PLYP-D3(BJ)": 2.18, "CCSD(T)": 2.18}], "agreement": {"margin": 0.05, "all methods": {"on_each_member's_sign": {"agree": 2, "disagree": 0}, "on_each_pair's_order": {"agree": 1, "disagree": 0}}, "PBE0-D3(BJ) against ωB97M-V": {"on_each_member's_sign": {"agree": 2, "disagree": 0}, "on_each_pair's_order": {"agree": 1, "disagree": 0}, "mean_difference": -0.04, "mean_absolute_difference_as_percent_of_the_mean_size": 2.1, "mean_absolute_difference_in_changes_between_members_as_percent_of_their_mean_size": 14.6}, "r²SCAN-D4 against ωB97M-V": {"on_each_member's_sign": {"agree": 2, "disagree": 0}, "on_each_pair's_order": {"agree": 1, "disagree": 0}, "mean_difference": -0.045, "mean_absolute_difference_as_percent_of_the_mean_size": 5.0, "mean_absolute_difference_in_changes_between_members_as_percent_of_their_mean_size": 46.3}, "B2GP-PLYP-D3(BJ) against ωB97M-V": {"on_each_member's_sign": {"agree": 2, "disagree": 0}, "on_each_pair's_order": {"agree": 1, "disagree": 0}, "mean_difference": 0.12, "mean_absolute_difference_as_percent_of_the_mean_size": 6.3, "mean_absolute_difference_in_changes_between_members_as_percent_of_their_mean_size": 29.3}}}, {"quantity": "the threshold at 0 K of dissociative ionisation, in eV", "methods_and_checks": ["A threshold is the least energy that an electron has to bring for the parts at rest, with no barrier or resonance calculated, and a negative one means that the step gives out energy. Single points in PySCF, in a triple-zeta basis with diffuse functions (quadruple zeta for CCSD(T)), on ωB97X-D3(BJ) structures, with a shared spin–orbit shift and, unless the value is vertical, zero-point energy. A member may never have been made. Each ion has the lowest form that any start reached. Other isomers weren't searched for, and may lie lower. The check that follows covers only the members that are marked as within it. On 16 measured thresholds of dissociative ionisation (of halomethanes, three hydrides and three carbonyls), ωB97M-V is off by a mean of 0.25 eV (2.1%), which passes the limit of 3% that was set beforehand, as do its trends."], "members": [{"member": "e⁻ + PtCp2 → PtCp⁺ + Cp + 2 e⁻ (X = Cp)", "note": "The triplet of PtCp⁺ lies too close to its singlet to be sure of its spin.", "ωB97M-V": 10.43, "PBE0-D3(BJ)": 10.5, "r²SCAN-D4": 10.53, "B2GP-PLYP-D3(BJ)": 10.68}, {"member": "e⁻ + PtCp(OH) → PtCp⁺ + OH + 2 e⁻ (X = OH, hydroxo)", "note": "The triplet of PtCp⁺ lies too close to its singlet to be sure of its spin.", "ωB97M-V": 10.76, "PBE0-D3(BJ)": 10.81, "r²SCAN-D4": 11.06, "B2GP-PLYP-D3(BJ)": 10.87, "CCSD(T)": 10.93}], "agreement": {"margin": 0.05, "all methods": {"on_each_member's_sign": {"agree": 2, "disagree": 0}, "on_each_pair's_order": {"agree": 1, "disagree": 0}}, "PBE0-D3(BJ) against ωB97M-V": {"on_each_member's_sign": {"agree": 2, "disagree": 0}, "on_each_pair's_order": {"agree": 1, "disagree": 0}, "mean_difference": 0.06, "mean_absolute_difference_as_percent_of_the_mean_size": 0.6, "mean_absolute_difference_in_changes_between_members_as_percent_of_their_mean_size": 6.1}, "r²SCAN-D4 against ωB97M-V": {"on_each_member's_sign": {"agree": 2, "disagree": 0}, "on_each_pair's_order": {"agree": 1, "disagree": 0}, "mean_difference": 0.2, "mean_absolute_difference_as_percent_of_the_mean_size": 1.9, "mean_absolute_difference_in_changes_between_members_as_percent_of_their_mean_size": 60.6}, "B2GP-PLYP-D3(BJ) against ωB97M-V": {"on_each_member's_sign": {"agree": 2, "disagree": 0}, "on_each_pair's_order": {"agree": 1, "disagree": 0}, "mean_difference": 0.18, "mean_absolute_difference_as_percent_of_the_mean_size": 1.7, "mean_absolute_difference_in_changes_between_members_as_percent_of_their_mean_size": 42.4}}}, {"quantity": "the threshold at 0 K of dissociative attachment, with the electron on what remains, in eV", "methods_and_checks": ["A threshold is the least energy that an electron has to bring for the parts at rest, with no barrier or resonance calculated, and a negative one means that the step gives out energy. Single points in PySCF, in a triple-zeta basis with diffuse functions (quadruple zeta for CCSD(T)), on ωB97X-D3(BJ) structures, with a shared spin–orbit shift and, unless the value is vertical, zero-point energy. A member may never have been made. Each ion has the lowest form that any start reached. Other isomers weren't searched for, and may lie lower. Thresholds of attachment aren't checked against measurements."], "members": [{"member": "e⁻ + PtCp2 → PtCp⁻ + Cp (X = Cp)", "ωB97M-V": 2.05, "PBE0-D3(BJ)": 1.97, "r²SCAN-D4": 1.85, "B2GP-PLYP-D3(BJ)": 2.09}, {"member": "e⁻ + PtCp(OH) → PtCp⁻ + OH (X = OH, hydroxo)", "ωB97M-V": 2.39, "PBE0-D3(BJ)": 2.28, "r²SCAN-D4": 2.38, "B2GP-PLYP-D3(BJ)": 2.28, "CCSD(T)": 2.39}], "agreement": {"margin": 0.05, "all methods": {"on_each_member's_sign": {"agree": 2, "disagree": 0}, "on_each_pair's_order": {"agree": 1, "disagree": 0}}, "PBE0-D3(BJ) against ωB97M-V": {"on_each_member's_sign": {"agree": 2, "disagree": 0}, "on_each_pair's_order": {"agree": 1, "disagree": 0}, "mean_difference": -0.095, "mean_absolute_difference_as_percent_of_the_mean_size": 4.3, "mean_absolute_difference_in_changes_between_members_as_percent_of_their_mean_size": 8.8}, "r²SCAN-D4 against ωB97M-V": {"on_each_member's_sign": {"agree": 2, "disagree": 0}, "on_each_pair's_order": {"agree": 1, "disagree": 0}, "mean_difference": -0.105, "mean_absolute_difference_as_percent_of_the_mean_size": 4.7, "mean_absolute_difference_in_changes_between_members_as_percent_of_their_mean_size": 55.9}, "B2GP-PLYP-D3(BJ) against ωB97M-V": {"on_each_member's_sign": {"agree": 2, "disagree": 0}, "on_each_pair's_order": {"agree": 1, "disagree": 0}, "mean_difference": -0.035, "mean_absolute_difference_as_percent_of_the_mean_size": 3.4, "mean_absolute_difference_in_changes_between_members_as_percent_of_their_mean_size": 44.1}}}]}